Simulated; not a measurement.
{"material": "amorphous SiO₂/largely crystalline HfO₂ with an oxide layer of 50% Ba and 50% Li", "family": "dipole layers between amorphous silica and largely crystalline hafnia", "design": {"dopant": "Li", "codopant": "Ba", "share": 50}, "added_cations_1e14_per_cm2": {"Ba": 3.63, "Li": 3.63}, "method": "Learned potentials made this structure. NEP89 quenched the two films, and PET-MAD relaxed them, and then, with every mass set to 25 u, melted the middle of the stack at 5000 K, held it at 3200 K for 4.5 ps, cooled it to 1400 K in 9 ps and then to 100 K, and relaxed it. r²SCAN at 500 eV (PAW, Γ point, dipole correction) then relaxed it for up to 12 steps, towards 0.12 eV/Å. Atoms tagged 0 stayed where the potentials put them, and those tagged 2 moved as one body. The undoped stacks' and crystalline oxides' values were calculated beforehand in the DFT code, with the same PAW files. A threshold shift is the vacuum step of a blank, which is the same stack with a layer of HfO₂, less this stack's.", "check_against_measurements": "This method missed its check: for six elements, differences between mean shifts were 0.32 V off, where 0.25 was allowed and predicting no change gives 0.44. That supports a large change's direction, and not its size. The other quantities are unchecked. No measured shift was compared for Ba. No measured shift was compared for Li.", "limits": "There is no silicon channel, gate metal or fixed charge, and the layer was put at the interface by hand. The potentials have no explicit long-range electrostatics. PET-MAD's energies favour large dipoles more than r²SCAN's do, so it probably exaggerates differences between layers. The slab's free faces can set its gap. The melt's height is fixed by an assumed volume for each oxide, which the added thickness mostly repeats.", "note": "This is one small glass. Its step scatters from glass to glass by 0.6 to 1.2 V, depending on the layer, so only the mean of many is a prediction. A state's shares are as the DFT code divides it among the atoms, and another division would give other shares.", "zero_of_the_shifts": "The blank only adds HfO₂ to HfO₂, which should shift nothing, yet its vacuum step lies 0.26 ± 0.05 V from that of the stack with no layer, for an unknown cause. So the zero of these shifts is unsure by about that much, and those from the blank were mostly more negative than the measured ones.", "threshold_shift_of_all_cells_V": {"mean": -1.158, "standard_error": 0.077, "cells": 126, "mean_from_the_stack_with_no_layer": -0.893}, "r2SCAN": {"vacuum_step_hafnia_less_silica_eV": -1.069, "slab_gap_eV": 3.816, "highest_filled_state_shares": {"Si": 0.03, "O": 0.95, "Hf": 0.01, "Ba": 0.01, "Li": 0.01}, "lowest_empty_state_shares": {"Si": 0.0, "O": 0.4, "Hf": 0.6, "Ba": 0.0, "Li": 0.0}, "threshold_shift_V": -0.715, "largest_force_left_eV_per_angstrom": 0.071, "dopants": {"Ba": {"effective_coordination_number": 5.2, "oxygen_bond_angstrom": 2.742, "share_of_its_oxygens_on_Si": 0.43, "share_of_its_oxygens_on_Hf": 0.62}, "Li": {"effective_coordination_number": 3.23, "oxygen_bond_angstrom": 1.969, "share_of_its_oxygens_on_Si": 0.38, "share_of_its_oxygens_on_Hf": 0.69}}, "Si_O_Si_bridges": 45, "oxygens_on_one_Si": 6, "O_O_bonds": 0}, "structure_from_the_learned_potentials": {"cell_angstrom": [10.5, 10.5, 29.0], "elements": "Si Si Si O O Si O Si O O O O O Si O Si O Si O O O Si O O Si O O O O O Si Si Si O Si Si O Si O O O O Si O Si O O O O O Si Si O O O Si Si O O O Si O O Si O O O O O O O O O O Hf O Hf Hf Hf O O Hf O O O O O O Hf Hf O Hf Hf O O Hf Hf O O Hf Hf Hf O O O Hf O Hf O Hf Hf O O O O O Hf O O Hf O O O O O O O O O O Hf O O O O O Hf O O Hf O O O Hf Ba Li O Li Li Ba Li O Ba O O O O Ba", "tags": "01111111100001010101110111110010001100111110011111000000000100001001011121112222112112211221212212122121211122121112112211112121121122212122222111111111111111", "positions_angstrom": [[6.223, 4.49, 6.707], [6.108, 4.237, 9.829], [8.446, 2.476, 10.594], [1.726, 0.005, 11.206], [8.947, 7.133, 13.228], [1.135, 4.844, 11.505], [0.785, 4.974, 9.849], [2.434, 6.584, 13.595], [0.128, 8.176, 11.249], [4.187, 0.811, 6.057], [7.568, 8.087, 6.158], [6.368, 3.982, 8.235], [7.666, 4.291, 5.959], [4.679, 4.852, 14.489], [9.73, 7.758, 7.64], [3.193, 0.513, 11.677], [4.166, 2.169, 8.251], [7.711, 0.131, 12.23], [9.373, 4.705, 7.894], [6.805, 10.399, 13.487], [3.927, 9.845, 12.541], [4.003, 8.329, 11.857], [4.89, 8.663, 6.512], [1.337, 7.167, 14.56], [9.131, 8.055, 11.968], [6.073, 5.808, 10.146], [7.979, 7.561, 10.834], [6.909, 10.313, 10.855], [3.679, 10.112, 8.35], [10.27, 10.38, 7.367], [7.459, 0.118, 9.375], [9.988, 9.17, 8.381], [6.169, 7.696, 6.967], [6.127, 0.39, 8.532], [6.518, 7.368, 10.153], [3.904, 3.363, 11.876], [9.416, 6.224, 5.61], [9.2, 7.764, 6.105], [9.834, 3.115, 10.197], [2.433, 3.818, 11.496], [4.808, 3.786, 15.727], [3.768, 7.478, 13.2], [1.363, 8.975, 10.583], [8.571, 9.499, 9.058], [10.389, 3.931, 8.906], [5.39, 8.058, 11.112], [8.173, 1.549, 9.315], [7.376, 3.697, 10.702], [2.809, 8.26, 10.765], [8.983, 9.648, 12.338], [9.216, 4.729, 6.264], [3.746, 9.859, 6.73], [6.428, 7.874, 8.591], [5.076, 3.48, 6.102], [2.205, 9.547, 6.19], [0.645, 10.102, 6.034], [0.906, 2.618, 6.365], [0.977, 9.071, 9.001], [0.717, 1.18, 5.562], [4.829, 3.497, 10.527], [3.995, 2.358, 6.631], [5.842, 6.102, 6.669], [2.51, 2.918, 6.239], [4.596, 0.791, 9.013], [4.273, 0.821, 10.535], [0.59, 2.769, 7.985], [10.373, 3.712, 5.688], [1.892, 6.167, 12.113], [10.183, 8.895, 5.339], [3.096, 5.285, 14.385], [4.842, 3.983, 13.049], [5.802, 5.968, 14.521], [9.722, 4.675, 21.839], [0.37, 3.936, 15.962], [7.999, 4.932, 18.13], [7.684, 3.932, 16.475], [0.973, 0.54, 22.132], [6.222, 8.448, 23.229], [2.718, 3.202, 23.231], [6.222, 9.922, 21.84], [8.097, 9.645, 16.15], [9.942, 1.946, 19.513], [6.221, 1.95, 21.646], [1.186, 0.738, 19.892], [4.14, 0.748, 19.876], [4.47, 1.905, 23.604], [0.972, 1.91, 23.604], [1.002, 3.352, 19.801], [6.192, 2.184, 19.557], [9.721, 3.204, 23.231], [2.723, 9.925, 21.845], [9.916, 7.271, 19.503], [6.218, 3.2, 23.231], [0.938, 5.916, 20.039], [0.972, 7.158, 23.605], [9.725, 8.452, 23.233], [2.807, 2.443, 19.557], [2.722, 1.952, 21.646], [2.467, 10.229, 17.228], [4.471, 0.538, 22.131], [4.469, 5.786, 22.124], [7.942, 10.145, 18.03], [6.225, 7.198, 21.642], [4.503, 5.94, 20.07], [7.967, 1.905, 23.602], [2.692, 9.829, 19.038], [4.033, 8.296, 19.132], [9.512, 2.398, 16.187], [7.972, 7.155, 23.598], [0.971, 5.791, 22.128], [6.02, 7.246, 19.425], [0.968, 4.352, 23.658], [4.578, 3.302, 19.192], [2.233, 2.831, 17.7], [8.327, 1.663, 11.988], [4.47, 4.346, 23.652], [6.237, 2.298, 15.977], [7.454, 3.628, 19.532], [9.728, 1.954, 21.648], [2.722, 8.45, 23.231], [2.601, 5.623, 17.866], [6.574, 1.393, 17.744], [9.342, 8.895, 18.648], [5.011, 0.969, 15.302], [7.97, 4.348, 23.654], [7.994, 6.411, 19.905], [9.724, 9.925, 21.844], [8.025, 0.871, 19.983], [9.809, 6.023, 17.904], [6.221, 4.672, 21.839], [2.738, 6.752, 19.472], [0.025, 1.048, 15.227], [4.473, 7.153, 23.598], [2.72, 7.202, 21.644], [9.732, 7.204, 21.645], [9.62, 3.435, 18.181], [7.97, 5.787, 22.127], [1.358, 8.299, 19.191], [2.718, 4.674, 21.843], [7.971, 0.536, 22.131], [4.474, 9.595, 23.656], [7.97, 9.597, 23.657], [0.974, 9.6, 23.661], [0.944, 4.441, 17.888], [0.295, 9.007, 16.125], [0.571, 5.124, 14.475], [3.48, 1.856, 12.559], [4.512, 4.761, 17.779], [8.411, 0.233, 14.678], [5.992, 8.476, 15.386], [5.147, 0.606, 13.559], [0.003, 4.485, 12.572], [7.995, 4.846, 13.321], [6.248, 5.985, 17.922], [7.915, 2.009, 14.962], [6.489, 8.868, 18.442], [9.564, 1.013, 17.756], [2.542, 1.808, 15.443]]}, "structure_after_r2SCAN": {"cell_angstrom": [10.5, 10.5, 29.0], "elements": "Si Si Si O O Si O Si O O O O O Si O Si O Si O O O Si O O Si O O O O O Si Si Si O Si Si O Si O O O O Si O Si O O O O O Si Si O O O Si Si O O O Si O O Si O O O O O O O O O O Hf O Hf Hf Hf O O Hf O O O O O O Hf Hf O Hf Hf O O Hf Hf O O Hf Hf Hf O O O Hf O Hf O Hf Hf O O O O O Hf O O Hf O O O O O O O O O O Hf O O O O O Hf O O Hf O O O Hf Ba Li O Li Li Ba Li O Ba O O O O Ba", "tags": "01111111100001010101110111110010001100111110011111000000000100001001011121112222112112211221212212122121211122121112112211112121121122212122222111111111111111", "positions_angstrom": [[6.223, 4.49, 6.707], [6.11, 4.225, 9.829], [8.458, 2.467, 10.589], [1.716, -0.039, 11.224], [8.95, 7.13, 13.216], [1.135, 4.853, 11.467], [0.775, 4.992, 9.821], [2.429, 6.609, 13.541], [0.164, 8.096, 11.232], [4.187, 0.811, 6.057], [7.568, 8.087, 6.158], [6.368, 3.982, 8.235], [7.666, 4.291, 5.959], [4.619, 4.857, 14.454], [9.73, 7.758, 7.64], [3.181, 0.496, 11.666], [4.166, 2.169, 8.251], [7.753, 0.102, 12.203], [9.373, 4.705, 7.894], [6.867, 10.323, 13.468], [3.949, 9.836, 12.509], [4.03, 8.325, 11.822], [4.89, 8.663, 6.512], [1.329, 7.25, 14.464], [9.158, 8.014, 11.932], [6.065, 5.796, 10.143], [8.012, 7.509, 10.796], [6.906, 10.328, 10.846], [3.679, 10.112, 8.35], [10.27, 10.38, 7.367], [7.462, 0.125, 9.369], [9.988, 9.17, 8.381], [6.169, 7.696, 6.967], [6.127, 0.39, 8.532], [6.54, 7.343, 10.14], [3.867, 3.349, 11.84], [9.416, 6.224, 5.61], [9.2, 7.764, 6.105], [9.844, 3.112, 10.196], [2.4, 3.791, 11.425], [4.699, 3.799, 15.697], [3.785, 7.473, 13.16], [1.376, 8.938, 10.575], [8.571, 9.499, 9.058], [10.389, 3.931, 8.906], [5.432, 8.054, 11.109], [8.18, 1.553, 9.3], [7.374, 3.676, 10.701], [2.845, 8.254, 10.72], [9.029, 9.622, 12.218], [9.216, 4.729, 6.264], [3.746, 9.859, 6.73], [6.428, 7.874, 8.591], [5.076, 3.48, 6.102], [2.205, 9.547, 6.19], [0.645, 10.102, 6.034], [0.906, 2.618, 6.365], [0.977, 9.071, 9.001], [0.717, 1.18, 5.562], [4.826, 3.485, 10.515], [3.995, 2.358, 6.631], [5.842, 6.102, 6.669], [2.51, 2.918, 6.239], [4.596, 0.791, 9.013], [4.258, 0.821, 10.529], [0.59, 2.769, 7.985], [10.373, 3.712, 5.688], [1.939, 6.154, 12.056], [10.183, 8.895, 5.339], [3.051, 5.323, 14.372], [4.775, 3.977, 13.029], [5.771, 5.943, 14.47], [9.558, 4.723, 21.727], [0.208, 4.036, 15.864], [7.842, 4.986, 18.001], [7.564, 3.999, 16.332], [0.809, 0.588, 22.02], [6.058, 8.497, 23.117], [2.554, 3.25, 23.119], [6.058, 9.97, 21.728], [8.04, 9.612, 16.118], [9.782, 1.995, 19.414], [6.058, 1.998, 21.534], [1.03, 0.777, 19.783], [4.0, 0.781, 19.795], [4.306, 1.953, 23.492], [0.808, 1.958, 23.492], [0.857, 3.4, 19.71], [6.004, 2.216, 19.454], [9.558, 3.252, 23.12], [2.559, 9.973, 21.734], [9.755, 7.312, 19.398], [6.055, 3.249, 23.119], [0.781, 5.958, 19.916], [0.808, 7.206, 23.493], [9.561, 8.501, 23.121], [2.623, 2.456, 19.427], [2.558, 2.001, 21.534], [2.371, 10.324, 17.166], [4.308, 0.586, 22.019], [4.306, 5.835, 22.013], [7.796, 10.181, 17.964], [6.061, 7.247, 21.53], [4.346, 5.973, 19.95], [7.804, 1.954, 23.491], [2.559, 9.865, 18.961], [3.9, 8.337, 19.046], [9.405, 2.452, 16.101], [7.809, 7.204, 23.486], [0.807, 5.84, 22.017], [5.861, 7.28, 19.313], [0.804, 4.4, 23.546], [4.388, 3.319, 19.068], [2.033, 2.879, 17.578], [8.36, 1.637, 11.973], [4.306, 4.395, 23.54], [6.122, 2.312, 15.892], [7.24, 3.675, 19.373], [9.564, 2.003, 21.536], [2.559, 8.499, 23.119], [2.452, 5.677, 17.753], [6.414, 1.403, 17.653], [9.189, 8.997, 18.687], [4.926, 0.99, 15.183], [7.806, 4.396, 23.542], [7.836, 6.434, 19.791], [9.56, 9.973, 21.733], [7.86, 0.924, 19.882], [9.641, 6.107, 17.772], [6.057, 4.72, 21.727], [2.585, 6.798, 19.36], [-0.072, 1.097, 15.166], [4.309, 7.202, 23.486], [2.557, 7.25, 21.532], [9.569, 7.252, 21.533], [9.465, 3.504, 18.102], [7.807, 5.835, 22.015], [1.211, 8.335, 19.024], [2.555, 4.723, 21.731], [7.808, 0.585, 22.02], [4.31, 9.643, 23.544], [7.807, 9.645, 23.545], [0.81, 9.649, 23.549], [0.786, 4.509, 17.803], [0.208, 9.051, 16.087], [0.47, 5.252, 14.404], [3.439, 1.851, 12.528], [4.351, 4.802, 17.698], [8.342, 0.245, 14.694], [5.917, 8.433, 15.401], [5.201, 0.534, 13.487], [0.002, 4.526, 12.54], [7.959, 4.844, 13.349], [6.093, 6.05, 17.786], [7.813, 2.015, 14.903], [6.34, 8.888, 18.302], [9.409, 1.073, 17.668], [2.433, 1.862, 15.321]]}, "run_times": ["melt and quench of 2 cells with the learned potential PET-MAD, 64 runs (158 atoms): 1,966 to 4,964 s each on 4 vCPUs (AMD EPYC, Intel Xeon).", "r²SCAN relaxation, 126 runs (158 atoms): 101 to 1,729 s each on 16 vCPUs (AMD EPYC, Intel Xeon).", "HSE06 single point, 4 runs (158 atoms): 410 to 620 s each on 16 vCPUs (AMD EPYC)."]}